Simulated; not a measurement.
{"formula": "Th6RuSn2", "space_group": "P-62m", "property": "Mössbauer parameters", "of": {"nucleus": "99Ru"}, "method": {"name": "r²SCAN", "program": "dft", "known_error": "In our tests its isomer shifts missed 11 measured ones by 0.06 mm/s on average, of a range of 1.9."}, "notes": ["The parameters are for atoms at rest. Velocities are for the γ ray of 89.4 keV. The coupling is eQVzz, for the excited level's tabulated quadrupole moment Q of +231 mb (Stone, IAEA, INDC(NDS)-0833, 2021).", "The isomer shift is against Ru metal, from the density at the nucleus by a straight line that is fitted to the measured shifts of 11 sites. Four of those are complex ions, which we calculated in salts of our own choice. We haven't compared this nucleus's calculated couplings with measured ones.", "Spin–orbit coupling is left out, which can move the gradients at and beside Th and Sn. In our tests it moved some heavy elements' by next to nothing, and Bi's in Bi₂Se₃ by over half."], "values": {"sites": {"Ru": {"isomer_shift_mm_per_s": 0.13, "quadrupole_coupling_mm_per_s": 0.54, "Vzz_1e21_V_per_m2": 6.93, "asymmetry": 0, "Vzz_axis": "along c"}}}, "structure": {"cell": {"a": 8.677, "c": 4.016}, "sites": [["Th", "3f", 0.4087, 0, 0], ["Th", "3g", 0.7571, 0, 0.5], ["Ru", "1a", 0, 0, 0], ["Sn", "2d", "1/3", "2/3", 0.5]], "relaxed_in": "r²SCAN", "starting_structure": "a calculated one from the Alexandria database"}, "ground_state": {"method": "r²SCAN", "program": "dft", "energy_above_hull_meV_per_atom": 13, "magnetic_order": "none"}, "notes_on_the_results": {"notes": ["By Löwdin's projections, Ru's d orbitals hold 7.38 electrons, and dxy + dx²−y² − (dxz + dyz)/2 − dz² is −0.03, with z along the axis of Vzz. These counts move charge from anions to cations, so they compare only between sites with like neighbours, and to about 0.03 electron. A positive imbalance makes Vzz more positive, but uneven p orbitals, which aren't counted, often outweigh it."]}, "run_times": {"this_property": ["r²SCAN single point with electric field gradients (9 atoms, 2,000 k-points): 33 s on 16 vCPUs (Intel Xeon).", "r²SCAN single point with electric field gradients (9 atoms, 1,024 k-points): 77 s on 4 vCPUs (Intel Xeon).", "r²SCAN single point (9 atoms, 432 k-points): 60 s on 4 vCPUs (Intel Xeon).", "Together these used 18 vCPU-minutes."]}}